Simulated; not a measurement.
{"formula": "Al2SbO6", "space_group": "P4_2/mnm", "property": "Mössbauer parameters", "of": {"nucleus": "121Sb"}, "method": {"name": "r²SCAN", "program": "dft", "known_error": "In our tests its isomer shifts missed 16 measured ones by 0.5 mm/s on average, and its quadrupole couplings missed 83 measured ones of various elements, three of them Sb's, by 10% in the median."}, "notes": ["The parameters are for atoms at rest. Velocities are for the γ ray of 37.13 keV. The coupling is eQVzz, for the ground level's tabulated quadrupole moment Q of −543 mb (Stone, IAEA, INDC(NDS)-0833, 2021).", "The hyperfine field rests on the calculated magnetic order, leaves out its orbital and dipolar parts, and isn't given as a value. At Sb in Pd₂MnSb it was 15% too large (Phys. Rev. C 13, OSTI 7362589).", "The isomer shift is against InSb, from the density at the nucleus by a straight line that is fitted to the measured shifts of 16 sites. In our tests that line put InSb itself at +0.47 mm/s, and not at zero. How well it ranks similar crystals hasn't been tested.", "Spin–orbit coupling is left out, which can move the gradients at and beside Sb. In our tests it moved some heavy elements' by next to nothing, and Bi's in Bi₂Se₃ by over half.", "The gradients are those of the magnetic state, whose order, uneven filling of the orbitals or slight distortion can give a site a gradient or an asymmetry that the structure's symmetry forbids.", "The remaining notes are on the crystal's structure and ground state.", "r²SCAN can give a metal moments that are too large, or that the real one lacks, and can choose the wrong order."], "caution": "The crystal's structure or ground state is in some doubt; see the notes after the results.", "values": {"sites": {"Sb": {"isomer_shift_mm_per_s": 8.47, "quadrupole_coupling_mm_per_s": -1.86, "Vzz_1e21_V_per_m2": 4.25, "asymmetry": 0.45, "Vzz_axis": "at right angles to c", "contact_hyperfine_field_T": null}}}, "structure": {"cell": {"a": 4.488, "c": 8.794}, "sites": [["Al", "4e", 0, 0, 0.3355], ["Sb", "2a", 0, 0, 0], ["O", "4f", 0.3102, 0.3102, 0], ["O", "8j", 0.3, 0.3, 0.3267]], "relaxed_in": "r²SCAN", "starting_structure": "a calculated one from the Alexandria database"}, "ground_state": {"method": "r²SCAN", "program": "dft", "energy_above_hull_meV_per_atom": 108, "magnetic_order": "ferromagnetic", "kind_of_order_is_decided_in_this_method": false}, "notes_on_the_results": {"notes": ["At Sb the calculation gives a contact hyperfine field of −12.9 T, counted as positive along the crystal's net spin moment.", "By Löwdin's projections, Sb's valence shell holds 0.95 s and 1.71 p electrons, of which the p orbital along the axis of Vzz holds 0.57 electrons, and the two across it 0.57 each on average. These counts move charge from anions to cations, so they compare only between sites with like neighbours, and to about 0.03 electron. In our tests an imbalance of under 0.2 electron followed the gradient poorly. In a few test crystals an s electron was worth about −19 mm/s of shift, and a p electron +1.", "The remaining notes are on the crystal's structure and ground state.", "The magnetic order is undecided, since a rougher run with opposed spins, which are slight within the atomic spheres, ended near or below parallel spins and wasn't followed up.", "The crystal's carriers and moments are those of holes in its anions' p bands. A functional without exact exchange spreads such holes too far, and so can a hybrid on the same symmetric structure. A real crystal would probably trap them, on single anions or in bonds between two, and not be a magnetic metal."]}, "run_times": {"this_property": ["r²SCAN single point with electric field gradients, 2 runs (18 atoms, spin-polarised): 23 s (486 k-points) and 32 s (980 k-points) on 16 vCPUs (AMD EPYC).", "r²SCAN single point (18 atoms, 486 k-points, spin-polarised): 29 s on 16 vCPUs (AMD EPYC).", "Together these used 22 vCPU-minutes."]}}